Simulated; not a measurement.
{"formula": "BaSnO2", "space_group": "P2_1/c", "property": "Seebeck coefficient against doping and temperature", "of": {"carriers": "electrons"}, "method": {"name": "Boltzmann equation at a constant relaxation time, on HSE06's bands with spin–orbit coupling, as our own script fitted them to its levels and r²SCAN's", "program": "The DFT code and BoltzTraP2 26.3.1", "known_error": "In our only tests with gaps over 1 eV in r²SCAN, on three oxides and TiCoSb, whose gaps reach 2.2 eV, it fell short of all 14 measured coefficients, typically by a third. Our checks add no k-points between the lines that a note describes, so a value can occasionally be off by several times what they show, above all where many bands cross near an edge, as in a supercell."}, "notes": ["Each mass is that of one parabolic band with as many electrons and the same conductivity or Seebeck coefficient.", "The values without an axis are for grains of all orientations side by side. In so low a symmetry the axes are the conductivity's principal ones, which are found anew at each doping and temperature.", "While one sign of carrier conducts, the coefficient depends on how the relaxation time changes with energy, and not on its length. The second set of values has scattering in proportion to the density of states, which in doped crystals missed measurements by more, nearly always falling short, and sometimes had the wrong sign.", "Doping only moves the Fermi level in the static crystal's bands, which is crude at 10²¹ per cm³. Phonon drag and polarons are left out, and whether the crystal can be so doped or so heated isn't calculated.", "The remaining notes are on the crystal's structure and ground state.", "The gap in r²SCAN is typically 20 to 30% too narrow, by our tests."], "values": {"net_doping_per_cm3": [1e+18, 1e+19, 1e+20, 1e+21], "seebeck_coefficient_microvolt_per_K": {"300 K": [-454, -260, -100, -28], "600 K": [-553, -357, -176, -59], "900 K": [-616, -419, -231, -89]}, "seebeck_coefficient_with_scattering_by_density_of_states_microvolt_per_K": {"300 K": [-405, -213, -61, -8], "600 K": [-492, -295, -116, -16], "900 K": [-545, -348, -161, -29]}, "seebeck_coefficient_by_axis_microvolt_per_K": {"best conducting": {"300 K": [-454, -260, -100, -29], "600 K": [-554, -358, -177, -63], "900 K": [-618, -421, -233, -91]}, "second": {"300 K": [-455, -262, -102, -29], "600 K": [-558, -362, -182, -58], "900 K": [-623, -425, -237, -87]}, "third": {"300 K": [-449, -255, -90, -18], "600 K": [-533, -336, -150, -45], "900 K": [-584, -387, -196, -76]}}, "conductivity_over_relaxation_time_1e18_per_ohm_m_s": {"300 K": [0.043, 0.42, 4.1, 32], "600 K": [0.04, 0.4, 3.9, 31], "900 K": [0.038, 0.37, 3.6, 30]}, "conductivity_over_relaxation_time_by_axis_1e18_per_ohm_m_s": {"best conducting": {"300 K": [0.061, 0.61, 5.8, 46], "600 K": [0.058, 0.58, 5.6, 46], "900 K": [0.054, 0.54, 5.3, 44]}, "second": {"300 K": [0.05, 0.49, 4.8, 43], "600 K": [0.048, 0.48, 4.7, 41], "900 K": [0.046, 0.46, 4.5, 39]}, "third": {"300 K": [0.017, 0.17, 1.5, 6.0], "600 K": [0.015, 0.15, 1.3, 6.0], "900 K": [0.012, 0.12, 1.1, 6.0]}}, "fermi_level_above_the_conduction_band_bottom_eV": {"300 K": [-0.07, -0.01, 0.1, 0.37], "600 K": [-0.2, -0.08, 0.07, 0.36], "900 K": [-0.35, -0.17, 0.03, 0.34]}, "conductivity_mass_in_electron_masses": {"300 K": [0.66, 0.66, 0.7, 0.88], "600 K": [0.7, 0.7, 0.73, 0.91], "900 K": [0.75, 0.75, 0.77, 0.95]}, "seebeck_mass_in_electron_masses": {"300 K": [0.73, 0.74, 0.77, 0.94], "600 K": [0.79, 0.8, 0.84, 1.0], "900 K": [0.86, 0.87, 0.9, 1.0]}, "highest_power_factor_over_relaxation_time_1e10_W_per_m_K2_s": {"300 K": 4.3, "600 K": 14, "900 K": 25}, "doping_at_that_power_factor_per_cm3": {"300 K": 4e+20, "600 K": 3e+20, "900 K": 5e+20}, "seebeck_coefficient_at_that_power_factor_microvolt_per_K": {"300 K": -53, "600 K": -106, "900 K": -128}, "with_a_coefficient_of_at_least_100_microvolt_per_K": {"highest_power_factor_over_relaxation_time_1e10_W_per_m_K2_s": {"300 K": 4.1}, "doping_at_that_power_factor_per_cm3": {"300 K": 6e+19}, "seebeck_coefficient_at_that_power_factor_microvolt_per_K": {"300 K": -126}}, "gap_of_these_bands_eV": 2.21}, "structure": {"cell": {"a": 5.268, "b": 11.015, "c": 5.464, "beta": 92.37}, "sites": [["Ba", "4e", 0.0149, 0.1263, 0.2418], ["Sn", "4e", 0.4893, 0.6285, 0.7556], ["O", "4e", 0.1221, 0.1288, 0.7329], ["O", "4e", 0.448, 0.6979, 0.1063]], "relaxed_in": "r²SCAN", "starting_structure": "a calculated one from the Open Quantum Materials Database"}, "ground_state": {"method": "r²SCAN", "program": "dft", "energy_above_hull_meV_per_atom": 89, "magnetic_order": "none"}, "notes_on_the_results": {"notes": ["The bands are r²SCAN's, corrected by a fit to HSE06's own levels at 37 k-points. Near the edges the fit misses a point that is left out of it by about 2 meV, on average.", "The bands have a gap of 2.21 eV, against a gap of 1.80 eV in r²SCAN with spin–orbit coupling.", "Within 0.3 eV of their bottom, the conduction bands have minima at the zone-boundary point k = (0.5, 0, 0) (one valley). Here k is in the reciprocal axes of the conventional cell. Valleys with a barrier of under 15 meV between them count as one. Where two bands cross, the interpolation can make the crossing look like a valley.", "The sums count the calculated bands' states within 1.2 eV of the band edges, with BoltzTraP2's limit on the Fermi function's argument (fd._FD_XMAX) set to 60. For the second set, our script finds the mean squared velocity at each energy in bins of 0.005 meV, on up to eight randomly shifted k-meshes.", "BoltzTraP2 interpolated the bands from 1,057 k-points that symmetry leaves distinct, and misses further points near the edges by about 1 meV. The crystal's lattice planes lie up to 11.0 Å apart, so each k-point near a band edge was put on a line of 16 across the zone, at right angles to those planes. As a check, the sums were repeated with lines of half as many, and with a Fourier series that is smoother from one line to the next, each time with other random shifts. That changes the given tables of Seebeck coefficients and conductivities by 4% or less, with a coefficient's size taken as at least 86 μV/K and at most 500.", "The highest power factor is sought among the dopings of 10¹⁷ to 10²¹ per cm³ that give the coefficient the carriers' own sign, and leave the Fermi level within 0.5 eV of the gap. At 300 K its coefficient is under 100 μV/K in size, so the carriers' own conduction of heat would leave a poor thermoelectric."]}, "run_times": {"this_property": ["r²SCAN+SOC single point with band energies, 7 runs (16 atoms, 36 k-points): from 8 s (bands at 7 k-points) to 66 s (bands at 76 k-points) on 16 vCPUs, summing to 5.6 min.", "Gaussian-process model of a hybrid's correction to the bands, 3 runs: 1 s each on 4 vCPUs (AMD EPYC), summing to 3 s.", "HSE06+SOC single point with band energies, 2 runs (16 atoms, 12 k-points, light settings): 2.9 min (bands at 18 k-points) and 4.4 min (bands at 12 k-points) on 16 vCPUs (Intel Xeon).", "r²SCAN+SOC single point with band energies, 8 runs (16 atoms, 36 k-points): from 52 s to 5.1 min (both of those: bands at 100 k-points) on 16 vCPUs (Intel Xeon), summing to 17 min.", "BoltzTraP2, band interpolation and Boltzmann transport, 3 runs (16 atoms, 7 bands): from 9 s (569 irreducible k-points) to 18 s (1,057 irreducible k-points) on 4 vCPUs (Intel Xeon), summing to 41 s.", "BoltzTraP2, band interpolation and search for valleys (16 atoms, 7 bands, 258 irreducible k-points): 2 s on 4 vCPUs (Intel Xeon).", "Together these used 8.0 vCPU-hours."]}}